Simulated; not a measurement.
{"formula": "Tl2WCl6", "space_group": "I4/mmm", "property": "dielectric response", "method": {"name": "r²SCAN+U+rVV10 (U = 3 eV on W) finite displacements for the vibrations and the Born charges, by forces and Berry phases, and HSE06 perturbation theory for the electronic permittivity, at 0 K, in its magnetic order and averaged over that order's domains", "program": "dft", "known_error": "In our tests of this method on magnetic insulators in which HSE06 gave a value, most of them with a U, the electronic permittivity was typically 5% from the measured one (12 crystals, whose mean errors reached 10%), and the static one typically 7% (15, many measured at room temperature, whose mean errors reached 21%), but no tested crystal had a moment on a 4d or 5d metal."}, "notes": ["The indices and the reflectance, at normal incidence, hold well below the gap and above the vibrations, and the polarisability is by Clausius and Mossotti's relation. A single permittivity is a mean over directions, and the single index and the reflectance follow from the mean electronic permittivity. The principal indices are listed lowest first, and the birefringence is their spread.", "Tensors have x along a and y in the plane of a and b, and a Born tensor is that of the atom at its site's listed position, with a row for each direction of the field. An element's sites are numbered in the structure's order.", "The listed frequencies are harmonic, at Γ and transverse, with each degenerate set given once, and a negative one is imaginary. Stability away from Γ wasn't calculated.", "The values leave out spin–orbit coupling.", "The remaining notes are on the crystal's structure and ground state.", "The magnetic orders were compared without spin–orbit coupling, which is strong on W, and can change which is lowest.", "r²SCAN+U+rVV10 can choose the wrong magnetic order, or give one to a crystal that really has none.", "With a U, an order of the d orbitals can distort a crystal far more than it really does."], "caution": "Some of these results are doubtful; see the notes after them.", "values": {"static_permittivity": null, "electronic_permittivity": 3.96, "ionic_permittivity": null, "refractive_index": 1.99, "principal_refractive_indices": [1.96, 2.006, 2.006], "birefringence": 0.046, "reflectance_below_the_gap": 0.11, "electronic_polarisability_Å3_per_formula_unit": 27.9, "static_permittivity_tensor": null, "electronic_permittivity_tensor": [[4.02, 0, 0], [0, 4.02, 0], [0, 0, 3.84]], "born_charges_e": [{"site": "Tl", "mean": 1.9, "tensor": [[1.96, 0, 0], [0, 1.96, 0], [0, 0, 1.78]]}, {"site": "W", "mean": 3.72, "tensor": [[4.15, 0, 0], [0, 4.15, 0], [0, 0, 2.85]]}, {"site": "Cl1", "mean": -1.26, "tensor": [[-1.1, 0, 0], [0, -1.1, 0], [0, 0, -1.59]]}, {"site": "Cl2", "mean": -1.25, "tensor": [[-1.47, -0.44, 0], [-0.44, -1.47, 0], [0, 0, -0.81]]}], "infrared_active_frequencies_cm-1": [34, 40, 114, 149, 165, 296, 318], "permittivity_that_each_adds": null, "other_optical_frequencies_cm-1": [-28, 28, 30, 31, 124, 146, 185, 287, 288, 357], "highest_polar_longitudinal_frequency_cm-1": 340}, "structure": {"cell": {"a": 6.8, "c": 10.164}, "sites": [["Tl", "4d", 0, 0.5, 0.25], ["W", "2a", 0, 0, 0], ["Cl", "4e", 0, 0, 0.239], ["Cl", "8h", 0.2467, 0.2467, 0]], "relaxed_in": "r²SCAN+U+rVV10 (U = 3 eV on W)", "starting_structure": "a calculated one from the Materials Project"}, "ground_state": {"method": "r²SCAN+U+rVV10", "program": "dft", "energy_above_hull_meV_per_atom": 0, "magnetic_order": "antiferromagnetic"}, "notes_on_the_results": {"notes": ["Those differ slightly, which adds to the error of any difference between the runs, and can by itself fail a check.", "Perturbation theory here doesn't take r²SCAN with spin, so the electronic permittivity is HSE06's, on the same structure. The field's k-mesh was a little too coarse. So HSE06's response is corrected by half of the change that PBEsol+U shows from that mesh to a converged one, since HSE06's electronic permittivity changed by about that share in our tests. Uncorrected, the mean electronic permittivity is 3.94.", "The static permittivity is too unsure to count as a result. A vibration at Γ is imaginary, at 28i cm⁻¹, so in r²SCAN+U+rVV10 the crystal would distort, unless zero-point motion or heat holds it. The ions' response holds only at a minimum. Moving the atoms along the vibration at 28i cm⁻¹ would lower the space group to I4/m. As calculated, the static permittivity would be 19.7 in the plane of a and b and 13.1 along c, with a mean of 17.5.", "The lowest optical vibration's kinetic energy is 100% Cl, and the highest one's 100% Cl.", "By site, the lowest vibration's kinetic energy is 100% Cl2.", "Where the gap without exact exchange is narrow or closed, as it is here, HSE06's electronic permittivity can be far off.", "The structure's symmetry forbids piezoelectricity.", "For comparison, the crystal was relaxed again and calculated wholly in PBEsol, with a U of 6.2 eV on W, without dispersion forces. Its volume there is 0.6% larger. Its gap on the k-mesh is then 1.88 eV. That gives a mean electronic permittivity of 4.18 and no firm static one, with the lowest vibration at 42i cm⁻¹. That relaxation, and any run in PBEsol with phonons or Berry phases, count in this record's times, but not in its values.", "The remaining notes are on the crystal's structure and ground state.", "The crystal's relaxation began in space group Fm-3m with 9 atoms in the primitive cell, and didn't keep that symmetry.", "The gap in r²SCAN+U+rVV10 may be too narrow, but a U on Mo or W can also open a gap in a crystal that is really a metal."]}, "run_times": {"this_property": ["r²SCAN+U+rVV10 finite-difference Γ-point phonons with their ground state (18 atoms, 36 k-points, spin-polarised): 7.7 min on 16 vCPUs (AMD EPYC).", "r²SCAN+U+rVV10 single point with Berry-phase polarisation, 17 runs (18 atoms, 75 k-points, spin-polarised): 14 to 80 s each on 16 vCPUs (AMD EPYC), summing to 14 min.", "HSE06 single point (18 atoms, 12 k-points, spin-polarised): 16 min on 16 vCPUs (AMD EPYC).", "HSE06 DFPT permittivity and Born charges with their ground state (18 atoms, 12 k-points, spin-polarised): 45 min on 32 vCPUs (AMD EPYC).", "PBEsol+U single point, 6 runs (18 atoms, spin-polarised): from 9 s (12 k-points, light settings) to 16 s (24 k-points) on 4 vCPUs (AMD EPYC), summing to 67 s.", "PBEsol+U single point (18 atoms, 90 k-points, spin-polarised): 12 s on 16 vCPUs (AMD EPYC).", "PBEsol+U search for the lowest filling of the orbitals, 3 runs (18 atoms, 8 k-points, spin-polarised, light settings): 6 to 64 s each on 4 vCPUs (AMD EPYC), summing to 77 s.", "PBEsol+U single point with band energies, 6 runs (18 atoms, 90 k-points, spin-polarised): from 11 s (bands at 15 k-points) to 27 s (bands at 73 k-points) on 16 vCPUs (AMD EPYC), summing to 2.2 min.", "PBEsol+U DFPT permittivity and Born charges with their ground state (18 atoms, 12 k-points, spin-polarised): 56 s on 16 vCPUs (AMD EPYC).", "PBEsol+U DFPT permittivity and Born charges with their ground state (18 atoms, 36 k-points, further k-points of its own for the field's response, spin-polarised): 1.7 min on 16 vCPUs (AMD EPYC).", "PBEsol+U relaxation, 2 runs (18 atoms, spin-polarised): 13 s (24 k-points, 6 steps) and 16 s (90 k-points, 2 steps) on 16 vCPUs (AMD EPYC).", "PBEsol+U DFPT Γ-point phonons, permittivity and Born charges with their ground state (18 atoms, 36 k-points, 144-point k-mesh for the field's response in a reduced basis, spin-polarised): 15 min on 16 vCPUs (AMD EPYC).", "Together these used 40 vCPU-hours."]}}